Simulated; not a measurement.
{"subject": "A step of wet etching: the Si–Si bond of Si(SiH₃)(OH)₂–SiH₃, attacked in water by ClO⁻, as an oxidant, with 3 further water molecules", "context": "The cluster is a free molecule that stands for one site of silicon, with no lattice to hold it. The etchant is met in alkaline hypochlorite. Clusters and etchants are crossed systematically, so this needn't be a workable etch, and one step's rate isn't a film's etch rate.", "cluster_smiles": "O[Si:1](O)([SiH3])[SiH3:2]", "etchant_smiles": "[O-:3][Cl:4]", "numbered_atoms": "1 is the centre, 2 leaves it, and 3 or an atom like it attacks, and parts from 4. Protons on N, O, S and halogens are free to move, so the names are of the starting forms.", "total_charge": -1, "method": {"search": "A learned potential (OrbMol-v2), with a correction for the solvent that we fitted to DFT, searched at random for the complexes, intermediates and saddles, with protons passing directly or by way of the other molecules. It kept only paths on which the named etchant breaks the named bond, though a water may bind the centre too, and which leave the cluster's other bonds whole. So an attack by another of the molecules, on another bond or on a capping group may be faster. Most of that search ran on a quicker network that we taught to copy the potential, which then refined the lowest. All structures are closed shells, so no path by way of radicals, or of the solid's own electrons and holes, was searched.", "structures_and_vibrations": "B3LYP-D4 in PySCF, in a C-PCM continuum of water with SMD's radii (but at least 2 Å for metals), then converged the lowest candidates, followed each saddle downhill to both its ends by relaxations in short steps, and gave the vibrations, by differences of its forces. Its basis is def2-SVP on H to F, and def2-TZVP on heavier atoms without the main groups' f functions, with diffuse functions on N, chalcogens and halogens. Every structure, vibration and energy here is from DFT or beyond. ", "energies": "Final energies are single points by PySCF, in the def2-TZVPD basis with density fitting, in SMD's continuum of water at 25 °C, with SMD18's radii for Br and I and at least 2 Å for each metal. Elements past Kr have def2's scalar-relativistic core potentials, and there is no other relativity, no spin–orbit coupling and no counterpoise correction. The second continuum is C-PCM, with 1.2 times the van der Waals radii (1.32 Å for H, and at least 2.4 Å for metals) and no surface tensions. The values in a vacuum are on the same structures. There most ions with two or more negative charges don't bind their last electrons, which only the basis holds in. CCSD(T) is a composite estimate of its basis limit in a vacuum, with ωB97M-V's solvation energy added: Hartree–Fock in quadruple zeta, MP2's correlation extrapolated from triple and quadruple zeta (both by PySCF), and Psi4's DLPNO-CCSD(T) less its local MP2 in triple zeta, with its normal cut-offs, but for a tight one on pairs and looser ones on triples. The bases are jun-cc-pV(n+d)Z for H, B to F and Al to Cl, cc-pwCVnZ for the d block, and aug-cc-pwCVnZ less its highest diffuse shell for the heavier p block, with core potentials from Cu on. The d block's outer cores and the heavier p block's d shells are correlated, and other cores are frozen. On 14 small reactions of ours, the local approximation was 0.014 eV (0.6% of their mean size) from canonical CCSD(T) on average, and at most 0.04 eV (3%), and bound every complex a little too weakly.", "charges_and_bond_orders": "Charges, Wiberg's bond orders (both in intrinsic atomic orbitals) and frontier levels are ωB97M-V's in SMD. Atoms are numbered by their lines in that point's own structure, and angles are in degrees.", "free_energies": "A free energy adds to each method's energy the zero-point and thermal terms of a rigid rotor and harmonic oscillator, with Grimme's free-rotor entropy for soft modes, at 1 mol/L. Each state is the lowest arrangement that was found for it, with no symmetry number or entropy of conformers, so values are for one bond. Changes of conformer and of hydrogen bonds, the moves of protons away from an intermediate's centre or within the reactants' and products' complexes, and a metal's uptake of water are all taken to be fast.", "barriers_and_rates": "The barrier is the largest rise in free energy along the path, from the separate reactants, their complex, or any intermediate that is reached before that rise's top. B3LYP-D4, with estimated thermal terms, judges which minima off the path are so reached. But where such a minimum seemed deep enough to raise the barrier, and its way in lay within about 30 kJ/mol of that top, ωB97M-V at 25 °C settles it for all methods. Every method's barrier is along the path that is lowest by ωB97M-V, which needn't be its own lowest. Rates are Eyring's, with no tunnelling or recrossing. The continuum is that of pure water at 25 °C at every temperature, which is a rough stand-in for a hot or concentrated bath, and its own entropy is counted in the energy. Bringing molecules together costs a gas's entropy here, so a barrier from the separate reactants probably grows too fast with temperature, by roughly 15 kJ/mol in 100 K, and these rates give no reliable activation energy."}, "known_errors": "These calculations missed their check against measurements, in every method. On 31 measured rates of molecules in water, ωB97M-V's barriers are 13 kJ/mol (17%) off on average, which is over a hundredfold in rate. It orders 49 of 53 clearly different pairs of molecules' rates rightly, but its differences are about as far off as the measured ones are large. Against 19 etch rates of Si, Ge and their compounds, each taken as one site's barrier, it's 27 kJ/mol (30%) off, and orders only 16 of 21 clear pairs rightly, so it doesn't predict selectivities. Its 22 activation energies are 30 kJ/mol (51%) too low on average. No molecule tested an oxidation, fluoride's attack on Si, or any bond of Si or Ge but Si–O, and nothing tested HfO₂, ZrO₂, a low-k film or any III–V compound but AlN. For Si–Si and Si–H bonds, ωB97M-V's barriers are 4 kJ/mol (5%) off on average against five etch rates of silicon, in baths with no oxidant. The products' complex is the lowest oxidised form that was found, which may lie further steps beyond the last saddle. The search sought only the transfer of the oxidant's O, and not of its Cl, which may be much faster. In our own tests, three new searches in place of the one, with an earlier and less thorough way of following them up, moved 102 barriers by 4 kJ/mol (6%) on average, 13 of them by over 10, and by at most 26. Converging and vibrating the structures again in a triple-zeta basis on every atom moved 21 smaller cases' barriers by 1.2 kJ/mol (1.4%) on average, and by at most 4. The forces leave out the grid's response. Adding it, on a finer grid, moved 34 structures' free energies by 0.3 kJ/mol on average (0.4% of a typical barrier), and by at most 3.", "separate_reactants": {"about": "The zero of every level is the cluster alone at 1 mol/L, and the etchant together with its waters at 1 mol/L, each in the continuum.", "cluster": {"centre": "Si2", "centre's_charge": 1.08, "centre's_neighbours": [{"atoms": "Si2–Si5", "group": "SiH₃, which leaves", "length_ang": 2.353, "bond_order": 0.93, "charge": 0.33}, {"atoms": "Si2–O1", "group": "OH", "length_ang": 1.664, "bond_order": 0.75, "charge": -0.91, "hydrogen_bonds_accepted": 0, "angle_from_the_leaving_atom": 111}, {"atoms": "Si2–O3", "group": "OH", "length_ang": 1.664, "bond_order": 0.75, "charge": -0.91, "hydrogen_bonds_accepted": 0, "angle_from_the_leaving_atom": 104}, {"atoms": "Si2–Si4", "group": "SiH₃", "length_ang": 2.353, "bond_order": 0.93, "charge": 0.33, "angle_from_the_leaving_atom": 115}], "highest_filled_eV": -9.265, "lowest_empty_eV": 0.773}, "etchant_with_its_waters": {"molecules": "OCl⁻ + 3 H₂O", "highest_filled_eV": -9.177, "imaginary_modes_counted_as_real_per_cm": ["35i"]}}, "mechanism": "oxidation in one step", "lowest_path_found": [{"point": "the reactants' complex", "molecules": "Si₃H₈O₂ + OCl⁻ + 3 H₂O", "free_energy_at_25_C_kJ_per_mol": {"ωB97M-V": 12.0, "PBE0-D3(BJ)": 4.6, "r²SCAN-D4": 0.8, "LC-ωPBE-D3(BJ)": 14.9, "CCSD(T)": 15.6, "ωB97M-V in C-PCM": 6.7}, "energy_without_thermal_terms_by_ωB97M-V_kJ_per_mol": -57.5, "centre": "Si2", "centre's_charge": 1.09, "centre's_neighbours": [{"atoms": "Si2–Si5", "group": "SiH₃, which leaves", "length_ang": 2.364, "bond_order": 0.9, "charge": 0.28}, {"atoms": "Si2–O1", "group": "OH", "length_ang": 1.654, "bond_order": 0.77, "charge": -0.94, "hydrogen_bonds_accepted": 0, "angle_from_the_leaving_atom": 110}, {"atoms": "Si2–O3", "group": "OH", "length_ang": 1.647, "bond_order": 0.79, "charge": -0.95, "hydrogen_bonds_accepted": 0, "angle_from_the_leaving_atom": 110}, {"atoms": "Si2–Si4", "group": "SiH₃", "length_ang": 2.352, "bond_order": 0.95, "charge": 0.34, "angle_from_the_leaving_atom": 111}], "imaginary_modes_counted_as_real_per_cm": ["12i"]}, {"point": "saddle 1", "what": "Between the two ends of its descents, Si2–O6 forms, Si5–O6 forms, Si2–Si5 breaks and O6–Cl7 breaks.", "unstable_mode_per_cm": "87i", "that_mode_mostly_changes": ["Si2–O6"], "free_energy_at_25_C_kJ_per_mol": {"ωB97M-V": 39.6, "PBE0-D3(BJ)": 45.9, "r²SCAN-D4": 39.7, "LC-ωPBE-D3(BJ)": 48.2, "CCSD(T)": 44.5, "ωB97M-V in C-PCM": 37.3}, "energy_without_thermal_terms_by_ωB97M-V_kJ_per_mol": -32.0, "centre": "Si2", "centre's_charge": 1.07, "centre's_neighbours": [{"atoms": "Si2–Si5", "group": "SiH₃, which leaves", "length_ang": 2.35, "bond_order": 0.93, "charge": 0.35}, {"atoms": "Si2–O1", "group": "OH", "length_ang": 1.687, "bond_order": 0.7, "charge": -0.95, "hydrogen_bonds_accepted": 0, "angle_from_the_leaving_atom": 100}, {"atoms": "Si2–O3", "group": "OH", "length_ang": 1.693, "bond_order": 0.68, "charge": -0.87, "hydrogen_bonds_accepted": 1, "angle_from_the_leaving_atom": 118}, {"atoms": "Si2–Si4", "group": "SiH₃", "length_ang": 2.358, "bond_order": 0.91, "charge": 0.29, "angle_from_the_leaving_atom": 117}, {"atoms": "Si2–O6", "group": "O(Cl)", "length_ang": 2.413, "bond_order": 0.18, "charge": -0.79, "hydrogen_bonds_accepted": 1, "angle_from_the_leaving_atom": 73}], "other_changing_bonds": [{"atoms": "Si5–O6", "length_ang": 2.847, "bond_order": 0.04}]}, {"point": "the products' complex", "molecules": "Si₃H₈O₃ + Cl⁻ + 3 H₂O", "free_energy_at_25_C_kJ_per_mol": {"ωB97M-V": -516.8, "PBE0-D3(BJ)": -495.1, "r²SCAN-D4": -510.5, "LC-ωPBE-D3(BJ)": -503.3, "CCSD(T)": -516.0, "ωB97M-V in C-PCM": -529.5}, "energy_without_thermal_terms_by_ωB97M-V_kJ_per_mol": -599.1, "centre": "Si2", "centre's_charge": 1.5, "centre's_neighbours": [{"atoms": "Si2–Si5", "group": "SiH₃(O), which leaves", "length_ang": 3.119, "bond_order": 0, "charge": 1.02}, {"atoms": "Si2–O1", "group": "OH", "length_ang": 1.638, "bond_order": 0.79, "charge": -0.92, "hydrogen_bonds_accepted": 0}, {"atoms": "Si2–O3", "group": "OH", "length_ang": 1.636, "bond_order": 0.8, "charge": -0.94, "hydrogen_bonds_accepted": 0}, {"atoms": "Si2–Si4", "group": "SiH₃", "length_ang": 2.338, "bond_order": 0.92, "charge": 0.32}, {"atoms": "Si2–O6", "group": "O(Si)", "length_ang": 1.663, "bond_order": 0.67, "charge": -1.01, "hydrogen_bonds_accepted": 1}], "imaginary_modes_counted_as_real_per_cm": ["16i"]}], "barrier": {"at_25_C_kJ_per_mol": {"ωB97M-V": 39.6, "PBE0-D3(BJ)": 45.9, "r²SCAN-D4": 39.7, "LC-ωPBE-D3(BJ)": 48.2, "CCSD(T)": 44.5, "ωB97M-V in C-PCM": 37.3}, "range_over_the_methods_kJ_per_mol": 10.9, "that_range_as_percent_of_ωB97M-V's_barrier": 28, "by_ωB97M-V_it_runs": "from the separate reactants to saddle 1", "its_parts_by_ωB97M-V_kJ_per_mol": {"energy_in_a_vacuum": -85.0, "the_continuum": 53.1, "zero_point_energy": 12.9, "thermal_enthalpy": -2.8, "minus_T_times_entropy": 61.4}, "the_same_rise_by_the_structures'_B3LYP-D4_kJ_per_mol": 47.3}, "rates": [{"celsius": 25, "barrier_by_ωB97M-V_kJ_per_mol": 39.6, "log10_of_the_rate_per_second_with_1_mol_per_L_of_etchant": {"ωB97M-V": 5.9, "PBE0-D3(BJ)": 4.7, "r²SCAN-D4": 5.8, "LC-ωPBE-D3(BJ)": 4.4, "CCSD(T)": 5.0, "ωB97M-V in C-PCM": 6.3}, "log10_of_the_dilute_rate_constant_from_the_separate_reactants_by_ωB97M-V_L_per_mol_s": 5.9}, {"celsius": 80, "barrier_by_ωB97M-V_kJ_per_mol": 50.7, "log10_of_the_rate_per_second_with_1_mol_per_L_of_etchant": {"ωB97M-V": 5.4, "PBE0-D3(BJ)": 4.4, "r²SCAN-D4": 5.3, "LC-ωPBE-D3(BJ)": 4.1, "CCSD(T)": 4.6, "ωB97M-V in C-PCM": 5.7}}], "another_path": {"mechanism": "oxidation in several steps", "points": ["the reactants' complex", {"point": "saddle 2", "what": "Between the two ends of its descents, Si2–O6 forms.", "unstable_mode_per_cm": "65i", "that_mode_mostly_changes": ["Si2–O6"], "free_energy_at_25_C_kJ_per_mol": {"ωB97M-V": 32.5, "PBE0-D3(BJ)": 37.5, "r²SCAN-D4": 30.9, "LC-ωPBE-D3(BJ)": 42.2, "CCSD(T)": 37.9, "ωB97M-V in C-PCM": 30.6}, "energy_without_thermal_terms_by_ωB97M-V_kJ_per_mol": -39.5, "centre": "Si2", "centre's_charge": 1.08, "centre's_neighbours": [{"atoms": "Si2–Si5", "group": "SiH₃, which leaves", "length_ang": 2.365, "bond_order": 0.89, "charge": 0.3}, {"atoms": "Si2–O1", "group": "OH", "length_ang": 1.707, "bond_order": 0.66, "charge": -0.96, "hydrogen_bonds_accepted": 0, "angle_from_the_leaving_atom": 101}, {"atoms": "Si2–O3", "group": "OH", "length_ang": 1.7, "bond_order": 0.67, "charge": -0.87, "hydrogen_bonds_accepted": 1, "angle_from_the_leaving_atom": 114}, {"atoms": "Si2–Si4", "group": "SiH₃", "length_ang": 2.343, "bond_order": 0.93, "charge": 0.33, "angle_from_the_leaving_atom": 122}, {"atoms": "Si2–O6", "group": "O(Cl)", "length_ang": 2.156, "bond_order": 0.27, "charge": -0.75, "hydrogen_bonds_accepted": 1, "angle_from_the_leaving_atom": 75}]}, {"point": "intermediate 1", "what": "an adduct", "molecules": "Si₃H₈O₃Cl⁻ + 3 H₂O", "free_energy_at_25_C_kJ_per_mol": {"ωB97M-V": 26.0, "PBE0-D3(BJ)": 33.1, "r²SCAN-D4": 22.0, "LC-ωPBE-D3(BJ)": 37.5, "CCSD(T)": 30.1, "ωB97M-V in C-PCM": 27.7}, "energy_without_thermal_terms_by_ωB97M-V_kJ_per_mol": -47.2, "centre": "Si2", "centre's_charge": 1.11, "centre's_neighbours": [{"atoms": "Si2–Si5", "group": "SiH₃, which leaves", "length_ang": 2.379, "bond_order": 0.85, "charge": 0.28}, {"atoms": "Si2–O1", "group": "OH", "length_ang": 1.763, "bond_order": 0.58, "charge": -0.95, "hydrogen_bonds_accepted": 0, "angle_from_the_leaving_atom": 92}, {"atoms": "Si2–O3", "group": "OH", "length_ang": 1.704, "bond_order": 0.67, "charge": -0.88, "hydrogen_bonds_accepted": 1, "angle_from_the_leaving_atom": 119}, {"atoms": "Si2–Si4", "group": "SiH₃", "length_ang": 2.365, "bond_order": 0.9, "charge": 0.3, "angle_from_the_leaving_atom": 122}, {"atoms": "Si2–O6", "group": "O(Cl)", "length_ang": 1.908, "bond_order": 0.41, "charge": -0.69, "hydrogen_bonds_accepted": 2, "angle_from_the_leaving_atom": 83}]}, {"point": "saddle 3", "what": "Between the two ends of its descents, Si5–O6 forms, Si2–Si5 breaks and O6–Cl7 breaks.", "unstable_mode_per_cm": "302i", "that_mode_mostly_changes": ["O6–Cl7", "Si5–O6", "Si2–O6"], "free_energy_at_25_C_kJ_per_mol": {"ωB97M-V": 41.6, "PBE0-D3(BJ)": 39.6, "r²SCAN-D4": 14.8, "LC-ωPBE-D3(BJ)": 64.1, "CCSD(T)": 40.7, "ωB97M-V in C-PCM": 42.7}, "energy_without_thermal_terms_by_ωB97M-V_kJ_per_mol": -29.2, "centre": "Si2", "centre's_charge": 1.17, "centre's_neighbours": [{"atoms": "Si2–Si5", "group": "SiH₃, which leaves", "length_ang": 2.43, "bond_order": 0.74, "charge": 0.29}, {"atoms": "Si2–O1", "group": "OH", "length_ang": 1.751, "bond_order": 0.59, "charge": -0.94, "hydrogen_bonds_accepted": 0, "angle_from_the_leaving_atom": 89}, {"atoms": "Si2–O3", "group": "OH", "length_ang": 1.7, "bond_order": 0.67, "charge": -0.88, "hydrogen_bonds_accepted": 1, "angle_from_the_leaving_atom": 120}, {"atoms": "Si2–Si4", "group": "SiH₃", "length_ang": 2.363, "bond_order": 0.9, "charge": 0.29, "angle_from_the_leaving_atom": 123}, {"atoms": "Si2–O6", "group": "O(Cl)", "length_ang": 1.81, "bond_order": 0.49, "charge": -0.67, "hydrogen_bonds_accepted": 2, "angle_from_the_leaving_atom": 76}], "other_changing_bonds": [{"atoms": "Si5–O6", "length_ang": 2.659, "bond_order": 0.11}, {"atoms": "O6–Cl7", "length_ang": 1.862, "bond_order": 0.83}]}, "the products' complex"], "barrier_at_25_C_kJ_per_mol": {"ωB97M-V": 41.6, "PBE0-D3(BJ)": 39.6, "r²SCAN-D4": 30.9, "LC-ωPBE-D3(BJ)": 64.1, "CCSD(T)": 40.7, "ωB97M-V in C-PCM": 42.7}}, "net_reaction": {"about": "That bond's reaction with the neutral reagent, between separate molecules in the continuum with no explicit water, each at 1 mol/L but for water, which is pure. The path's own products may differ from these, as by taking up water. Against eight measured equilibria, ωB97M-V's net reactions are 28 kJ/mol (109%) too favourable for the four in which HF replaces a borate's OH, and 6 (47%) off on average for the rest.", "smiles": "OCl + O[Si](O)([SiH3])[SiH3] >> Cl + O[Si](O)([SiH3])O[SiH3]", "free_energy_at_25_C_kJ_per_mol": {"ωB97M-V": -461.3, "PBE0-D3(BJ)": -435.6, "r²SCAN-D4": -453.2, "LC-ωPBE-D3(BJ)": -453.5, "CCSD(T)": -465.5, "ωB97M-V in C-PCM": -466.6}, "energy_without_thermal_terms_by_ωB97M-V_kJ_per_mol": -466.3}, "other_saddles_or_held_points": {"about": "These are the structures' own B3LYP-D4 energies, with no thermal terms, above the reactants' complex. None is on the paths above.", "list": [{"between": ["the products' complex", "an intermediate with the bond whole"], "is_a_saddle": true, "energy_kJ_per_mol": 40.1, "changing_bonds_ang": ["Si–Si 2.42", "Si–O 2.69", "Si–O 1.85", "O–Cl 1.82"]}, {"between": ["the reactants' complex", "an intermediate with the bond whole"], "is_a_saddle": true, "energy_kJ_per_mol": 41.5, "changing_bonds_ang": ["Si–O 2.65"]}]}, "starts_in_the_search": 8350, "series": ["Si–SiH₃, with OH or SiH₃ on the centre, in which what changes is the number of SiH₃ groups on the centre", "Si(SiH₃)–SiH₃, with H or OH on the centre, in which what changes is the number of OH groups on the centre", "Si(SiH₃)–SiH₃, with OH or F on the centre, in which what changes is the number of F groups on the centre", "M(OH)₂ with two M′H₃ groups, one of which leaves, in which what changes is the elements M and M′", "Si(SiH₃)(OH)₂–SiH₃ with each etchant"], "structures_ang": {"the separate cluster": ["O -1.272 -1.494 0.429", "Si -0.250 -0.180 0.429", "O -0.117 0.490 1.946", "Si -1.259 1.321 -1.077", "Si 1.951 -0.820 -0.104", "H -1.014 -2.288 0.924", "H -0.899 0.903 2.347", "H -2.605 1.724 -0.587", "H -0.422 2.542 -1.217", "H -1.409 0.693 -2.417", "H 2.867 0.349 -0.034", "H 1.998 -1.378 -1.482", "H 2.433 -1.861 0.844"], "the reactants' complex": ["O 0.320 1.845 -0.186", "Si 0.754 0.561 -1.133", "O 1.463 -0.656 -0.278", "Si 2.370 1.383 -2.632", "Si -1.135 -0.262 -2.293", "O -0.052 -1.841 1.427", "Cl 0.257 -3.496 1.638", "O 0.624 -0.168 3.367", "O -2.554 -1.001 1.518", "O -1.213 1.401 1.967", "H -0.294 1.690 0.589", "H 0.883 -1.182 0.374", "H 1.820 2.505 -3.441", "H 2.808 0.316 -3.572", "H 3.573 1.883 -1.908", "H -2.241 -0.674 -1.385", "H -0.770 -1.444 -3.124", "H -1.678 0.778 -3.212", "H 0.440 -0.877 2.683", "H 1.544 0.095 3.214", "H -1.645 -1.419 1.450", "H -2.925 -1.068 0.626", "H -1.815 0.648 1.762", "H -0.535 0.982 2.549"], "saddle 1": ["O -0.516 -1.378 1.522", "Si -0.387 -0.587 0.038", "O -0.466 1.019 0.570", "Si 1.737 -1.256 -0.739", "Si -2.254 -1.474 -1.080", "O -0.536 0.566 -2.076", "Cl 0.805 1.436 -2.687", "O 1.702 -0.886 3.111", "O 1.589 1.722 2.259", "O -2.533 2.357 -2.172", "H 0.257 -1.279 2.127", "H -0.535 1.629 -0.183", "H 2.785 -0.219 -0.534", "H 2.185 -2.456 0.029", "H 1.749 -1.642 -2.175", "H -3.179 -0.451 -1.632", "H -1.815 -2.350 -2.202", "H -3.060 -2.330 -0.161", "H 1.770 0.070 2.865", "H 2.506 -1.296 2.757", "H 1.264 2.326 2.944", "H 0.817 1.569 1.662", "H -2.098 3.219 -2.102", "H -1.788 1.691 -2.140"], "the products' complex": ["O 0.823 -1.954 -0.868", "Si 0.404 -1.279 0.564", "O -1.211 -1.278 0.824", "Si 1.451 -2.477 2.278", "Si 1.051 1.609 1.546", "O 0.944 0.293 0.545", "Cl -0.758 -1.170 -3.398", "O -1.727 2.509 -1.259", "O -2.650 -0.100 -1.084", "O 0.642 1.400 -2.159", "H 0.322 -1.731 -1.695", "H -1.798 -0.824 0.150", "H 2.925 -2.473 2.081", "H 0.977 -3.885 2.299", "H 1.152 -1.856 3.595", "H 1.831 1.252 2.755", "H -0.304 2.057 1.946", "H 1.735 2.683 0.793", "H -1.566 2.966 -0.419", "H -0.836 2.215 -1.571", "H -2.181 -0.456 -1.873", "H -2.404 0.857 -1.081", "H 0.934 1.000 -1.319", "H 0.247 0.644 -2.651"], "saddle 2": ["O -0.744 -1.752 0.836", "Si -0.129 -0.174 0.623", "O -1.625 0.634 0.587", "Si 1.115 -0.055 2.605", "Si 0.914 -0.381 -1.488", "O 0.797 1.738 0.254", "Cl 0.159 3.194 0.903", "O -3.232 -0.117 -1.518", "O 3.470 2.171 0.401", "O -2.211 -2.664 -1.388", "H -1.234 -2.132 0.072", "H -1.567 1.603 0.573", "H 0.783 -1.126 3.591", "H 0.956 1.246 3.311", "H 2.566 -0.206 2.296", "H 0.851 -1.783 -2.002", "H 2.356 -0.010 -1.496", "H 0.235 0.467 -2.510", "H -2.684 0.219 -0.767", "H -2.937 0.391 -2.289", "H 3.866 1.355 0.741", "H 2.499 1.970 0.348", "H -1.601 -2.815 -2.125", "H -2.604 -1.773 -1.559"], "intermediate 1": ["O -2.077 -1.273 -1.275", "Si -0.906 -0.576 -0.157", "O -0.256 -2.065 0.355", "Si -2.669 0.376 1.100", "Si 0.171 0.604 -1.920", "O 0.419 0.296 0.905", "Cl 0.421 0.022 2.626", "O 0.334 3.084 0.780", "O 3.152 0.116 0.495", "O 2.440 -2.544 -0.195", "H -1.709 -1.811 -1.994", "H -0.777 -2.819 0.041", "H -3.814 0.748 0.219", "H -3.218 -0.583 2.104", "H -2.295 1.610 1.846", "H 0.359 -0.345 -3.058", "H 1.488 1.254 -1.678", "H -0.751 1.670 -2.409", "H 0.360 2.102 0.821", "H -0.559 3.310 1.080", "H 2.180 0.253 0.595", "H 3.395 0.647 -0.278", "H 2.827 -1.664 -0.002", "H 1.485 -2.415 0.000"], "saddle 3": ["O -2.002 -1.191 -1.358", "Si -0.914 -0.571 -0.134", "O -0.310 -2.078 0.371", "Si -2.694 0.326 1.134", "Si 0.230 0.686 -1.871", "O 0.393 0.310 0.755", "Cl 0.507 0.121 2.605", "O 0.255 3.135 0.758", "O 3.170 0.034 0.438", "O 2.387 -2.638 -0.113", "H -1.596 -1.718 -2.064", "H -0.842 -2.823 0.054", "H -3.928 0.518 0.318", "H -3.080 -0.574 2.261", "H -2.372 1.650 1.736", "H 0.445 -0.276 -2.993", "H 1.526 1.376 -1.640", "H -0.735 1.716 -2.354", "H 0.308 2.156 0.765", "H -0.642 3.324 1.072", "H 2.206 0.217 0.507", "H 3.461 0.534 -0.339", "H 2.794 -1.758 0.034", "H 1.433 -2.475 0.060"]}, "run_times": ["search by a learned potential (OrbMol-v2) plus a model of solvation (24 atoms): 523 s on 32 vCPUs (AMD EPYC).", "convergence of saddles, with the descents to their ends, by B3LYP-D4 in C-PCM water, in PySCF, 5 runs (24 atoms): 468 to 1,349 s each on 8 vCPUs (AMD EPYC).", "relaxation of the lowest candidates by B3LYP-D4 in C-PCM water, in PySCF, 4 runs (24 atoms): 37 to 486 s each on 8 vCPUs (AMD EPYC, Intel Xeon).", "vibrations by B3LYP-D4 in C-PCM water, in PySCF, 7 runs (14 to 24 atoms): 86 to 1,135 s each on 16 vCPUs (AMD EPYC, Intel Xeon).", "def2-TZVPD single points in PySCF, in four functionals in SMD water, and in ωB97M-V also in C-PCM and a vacuum, 13 runs (2 to 24 atoms): 9 to 1,132 s each on 4 vCPUs (AMD EPYC, Intel Xeon).", "search by a learned potential (OrbMol-v2) plus a model of solvation, 3 runs (11 to 14 atoms): 25 to 164 s each on 16 vCPUs (AMD EPYC).", "relaxation of the lowest candidates by B3LYP-D4 in C-PCM water, in PySCF, 5 runs (2 to 14 atoms): 16 to 145 s each on 4 vCPUs (AMD EPYC, Intel Xeon).", "vibrations by B3LYP-D4 in C-PCM water, in PySCF, 4 runs (2 to 13 atoms): 7 to 368 s each on 4 vCPUs (AMD EPYC).", "search by a learned potential (OrbMol-v2) plus a model of solvation, 2 runs (2 to 3 atoms): 9 to 51 s each on 4 vCPUs (AMD EPYC)."]}